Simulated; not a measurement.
{"formula": "MnRu4Al3", "space_group": "Pmmm", "property": "optical response and colour of a metal", "method": {"name": "r²SCAN", "program": "dft", "known_error": "In our tests on 21 metals, its reflectance near 633 nm missed the measured one by 4 percentage points in the median, but by 19 to 28 in copper, TiN and AuAl₂, and in an earlier test by 38 in VN."}, "notes": ["The spectrum is that of independent particles, without local fields or spin–orbit coupling. The free electrons' damping isn't calculated, but taken as 0.1 eV. The transitions between bands are smeared by 0.1 eV, and their lifetimes, which would smooth peaks and dips, are left out.", "A reflectance is a flat surface's at normal incidence, and the colour is that of its mirror reflection in daylight. They and ε are means over polarisations. The film is free-standing and has that mean ε, and the sunlight is AM1.5G. The sphere is far smaller than the wavelength, and a value for a range is a mean over photon energy. The dip is the lowest clear local minimum from 390 to 750 nm, and its place is only rough.", "These are the figures of the magnetic order that is given, and can change much with that order. The plasma energy and colour can be far off if the moments are false.", "The lowest plasmon is taken as the first energy at which ε₁ rises through zero with an ε₂ under 2, or under 5 if that zero is sharp. The strongest peak of energy loss can lie far higher. Over 8 eV ε₁ often grazes zero, so the plasmon can be many eV wide, and another zero could have counted. Its energy hasn't been tested against measurement.", "The remaining notes are on the crystal's structure and ground state.", "r²SCAN can give a metal moments that are too large, or that the real one lacks, and can choose the wrong order."], "structure": {"cell": {"a": 2.987, "b": 4.219, "c": 8.427}, "sites": [["Mn", "1a", 0, 0, 0], ["Ru", "1f", 0.5, 0.5, 0], ["Ru", "1h", 0.5, 0.5, 0.5], ["Ru", "2s", 0.5, 0, 0.2463], ["Al", "1c", 0, 0, 0.5], ["Al", "2r", 0, 0.5, 0.25]], "relaxed_in": "r²SCAN", "starting_structure": "a calculated one from the Alexandria database"}, "values": {"unscreened_plasma_energy_of_free_electrons_eV": 4.85, "least_unscreened_plasma_energy_over_polarisations_eV": 3.82, "polarisation_of_plasmon_and_onset": "along a", "lowest_plasmon_eV": 20.11, "interband_onset_eV": null, "reflectance_percent": {"450 nm": 44, "550 nm": 45, "633 nm": 50, "650 nm": 52}, "permittivity_at_633_nm": {"ε1": -2.2, "ε2": 13}, "dip_in_reflectance": {"wavelength_nm": 480, "reflectance_percent": 42}, "interband_ε2": {"0.5 eV": 63, "0.75 eV": 39, "1 eV": 44, "1.25 eV": 34, "1.5 eV": 19, "2 eV": 12, "3 eV": 15, "5 eV": 7.3}, "plasmonic_quality_−ε1/ε2_at_633_nm": 0.17, "colour_CIELAB": {"L*": 73, "a*": 4, "b*": 2, "C*": 4}, "sunlight_absorbed_by_an_opaque_piece_percent": 40, "daylight_through_a_10_nm_film_percent": 33, "width_of_hyperbolic_range_eV": 0.0, "absorption_of_a_small_sphere_in_water_um2_per_um3": {"400 to 700 nm": 16, "700 to 1350 nm": 5.3}, "mean_interband_ε2_from_800_to_2500_nm": 37}, "ground_state": {"method": "r²SCAN", "program": "dft", "energy_above_hull_meV_per_atom": 24, "magnetic_order": "ferromagnetic"}, "notes_on_the_results": {"notes": ["The free electrons' plasma energy is 4.85 eV (5.9 along a, 4.6 along b and 3.8 along c). The plasmon is given for light polarised along a, where the crystal conducts best. That polarisation's ε₁ first rises through zero at 2.02 eV, but with an ε₂ of 11 that is too damped to count as a plasmon. The lowest zero that is sharp, or has little loss, is the plasmon at 20.11 eV.", "Up to 8 eV, the mean ε₂ of the transitions between bands has a local peak of 16 at 3.4 eV. For light polarised along a, the ε₂ of the transitions between bands is already over 1 at 0.3 eV, the lowest energy that is looked at, so no onset is given. A clear window, in which it stays under 1 just above the plasmon, is looked for only where the plasmon lies under 5 eV.", "At 633 nm, depending on the polarisation, it reflects 45% along a, 51% along b and 53% along c, a contrast of 8 points.", "The absorption of a small sphere of it in water has no strong, clear peak between 0.5 and 5 eV, but rises to 73 μm² per μm³ by 5 eV. The sphere's plasmon needs ε₁ near −3.5 and a small ε₂.", "From 2.02 eV to 2.22 eV, ε₁ is negative for one polarisation and positive for another, and that is the widest of several such stretches. But to count as hyperbolic it has to be larger in size than ε₂ in both, and no such range is 0.05 eV wide. Within that stretch it comes nearest at 2.12 eV, where ε is 1.1 + 11i along a, 0.39 + 14i along b and −1.2 + 13i along c.", "The remaining notes are on the crystal's structure and ground state.", "The crystal lies 24 meV per atom above another structure of this formula, one built by analogy with a form of MoRu₄Al₃, in space group P4/mmm."]}, "run_times": {"this_property": ["r²SCAN single point with independent-particle optics (8 atoms, 864 k-points, 432-point k-mesh for the optics, 106 bands, k·p interpolation between the k-points, spin-polarised): 53 s on 16 vCPUs (AMD EPYC)."]}}